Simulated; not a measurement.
{"formula": "CaPtN", "space_group": "P4_2/mmc", "property": "band gap", "method": {"name": "HSE06, without phonons or spin–orbit coupling, but for the values that name the coupling", "program": "dft", "known_error": "In our tests HSE06 closed several narrow gaps, of up to 0.3 eV, and an optical one of 0.75 eV. A zero can also be false where the real crystal has a lower symmetry."}, "notes": ["The calculation keeps the crystal's symmetry, so it could miss a gap that needs orbitals or charges to order, or atoms to pair."], "values": {"band_gap_eV": 0.0, "band_gap_with_spin_orbit_eV": 0.0}, "structure": {"cell": {"a": 3.783, "c": 7.047}, "sites": [["Ca", "2e", 0, 0, 0.25], ["Pt", "2b", 0.5, 0.5, 0], ["N", "2c", 0, 0.5, 0]], "relaxed_in": "r²SCAN", "starting_structure": "a calculated one from the Alexandria database"}, "ground_state": {"method": "r²SCAN", "program": "dft", "energy_above_hull_meV_per_atom": 0, "band_gap_eV": 0.0, "band_gap_with_spin_orbit_eV": 0.0, "magnetic_order": "none"}, "notes_on_the_results": {"notes": ["When HSE06 is made self-consistent with spin–orbit coupling, there is still no gap."]}, "run_times": {"this_property": ["HSE06 single point with band energies (6 atoms, 144 k-points, bands at 5 k-points): 44 s on 16 vCPUs (AMD EPYC).", "HSE06 single point (6 atoms, 144 k-points): 17 s on 16 vCPUs (AMD EPYC).", "r²SCAN+SOC single point with band energies (6 atoms, 294 k-points, with a search for the band edges over many further k-points): 11 s on 16 vCPUs (AMD EPYC).", "HSE06+SOC single point with band energies (6 atoms, 144 k-points, bands at 2 k-points): 3.0 min on 16 vCPUs (AMD EPYC).", "Together these used 68 vCPU-minutes."]}}